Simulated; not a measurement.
{"formula": "FeUSe3", "space_group": "Cmcm", "property": "altermagnetism and spin splitting", "method": {"name": "r²SCAN", "program": "dft", "known_error": "Its classing of a given order agreed with a second analysis for all 137 antiferromagnets in our tests, so it is as sure as the calculated order and structure."}, "notes": ["These values belong to the calculated collinear order, which may well not be the real one, and another order would have others.", "The values leave out spin–orbit coupling.", "The remaining notes are on the crystal's structure and ground state.", "A partly filled 5f shell has several states in r²SCAN, and a calculation can end in one that is up to 0.1 eV per atom above the lowest, with another gap and another ranking of the magnetic orders.", "The moments on uranium are the spins alone, without the orbital moment, which opposes the spin and is usually as large or larger. The real moments on uranium, and their order, may be quite different, or they may vanish.", "r²SCAN puts the filled 5f levels of uranium too high and the empty ones too low, so the real gap may be much wider than r²SCAN's.", "r²SCAN can choose the wrong magnetic order, or give one to a crystal that really has none."], "caution": "The crystal's structure or ground state is in some doubt; see the notes after the results.", "structure": {"cell": {"a": 3.962, "b": 12.073, "c": 9.196}, "sites": [["Fe", "4a", 0, 0, 0], ["U", "4c", 0, 0.2408, 0.25], ["Se", "4c", 0, 0.9165, 0.25], ["Se", "8f", 0, 0.3603, 0.5556]], "relaxed_in": "r²SCAN", "starting_structure": "a calculated one from the Materials Project"}, "values": {"is_altermagnet": false, "largest_spin_moment_within_a_sphere_μB": 3.36, "best_other_order_less_best_altermagnet_meV_per_magnetic_atom": -5.1}, "ground_state": {"method": "r²SCAN", "program": "dft", "energy_above_hull_meV_per_atom": 34, "magnetic_order": "antiferromagnetic"}, "notes_on_the_results": {"notes": ["In the calculated order, spins are opposed in half of the Fe–U pairs at 3.71 Å and in all of the Fe–Fe pairs at 3.96 Å. The real crystal's pattern can be another.", "It isn't an altermagnet, since a translation takes one spin's atoms to the other's, which makes the two spins' bands the same at every k-point. Of the orders that were searched, the best altermagnet lies 5.1 meV per Fe or U atom higher. That compares the best order of each sort on the structure and k-points of the search's rougher runs, and so leaves out what each gains by relaxing.", "The remaining notes are on the crystal's structure and ground state.", "The ground state's band edges weren't searched for again with spin–orbit coupling, so its gap with that may be too wide."]}}